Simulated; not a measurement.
{"formula": "Cs4Zn2PbGe", "space_group": "Amm2", "property": "orbital make-up of the electronic states", "method": {"name": "r²SCAN, with Löwdin's projections of the states", "program": "our DFT code", "known_error": "In our tests on 61 crystals, our DFT code and VASP agreed within 0.05 eV on a centre and 1 point on a share nine times in ten, but another choice of orbitals often changes a share by 10 to 60% of itself, and typically moves a centre by 0.1 eV, or by 0.3 for an early metal's d and 0.7 for a metal's p."}, "notes": ["Our DFT code projects the states on free atoms' orbitals, made orthogonal by Löwdin's method, and our own script averages over energy, so counts and shares are approximate.", "A shell's centre is the mean energy of the middle 80% of its filled states, over all its element's atoms, and its marks are the means around their 10% and 90% points. Its count includes its share of the bonds, so a formally empty shell has one too.", "In our tests against measurement (in arXiv:1505.05245 and arXiv:2007.11150), r²SCAN put the d states of Zn and Cd 1.6 to 3.2 eV too high.", "Energies are from the valence-band top, and states are counted down to −17 eV. A shell may have gaps between its marks, so its centre is a mean and needn't be a level. Weight in a distant band can pull a mark far out, and the centre too.", "The shares of the highest filled and the lowest empty state are means over any states that are degenerate with them. Those within 0.3 eV can differ, since a flatter band nearby can outweigh that state.", "The empty d shell of Cs isn't projected on, so the other atoms' shares take in part of that weight.", "These states are calculated without spin–orbit coupling, which would split Cs 5p and Pb 6p."], "caution": "Some of these results are doubtful; see the notes after them.", "structure": {"cell": {"a": 6.903, "b": 11.941, "c": 8.133}, "sites": [["Cs", "4d", 0, 0.1613, 0], ["Cs", "4e", 0.5, 0.1689, 0.3134], ["Zn", "4c", 0.2752, 0, 0.6793], ["Pb", "2a", 0, 0, 0.4502], ["Ge", "2b", 0.5, 0, 0.9025]], "relaxed_in": "r²SCAN", "starting_structure": "a calculated one from the Open Quantum Materials Database"}, "values": {"filled_shells": {"Cs 5p": {"electrons_per_atom": 6.0, "centre_eV": -10.36, "lower_mark_eV": -10.7, "upper_mark_eV": -10.0}, "Zn 3d": {"electrons_per_atom": 10.0, "centre_eV": -7.1, "lower_mark_eV": -7.3, "upper_mark_eV": -6.9}, "Pb 6s": {"electrons_per_atom": 1.8, "centre_eV": -7.99, "lower_mark_eV": -8.9, "upper_mark_eV": -5.0}, "Pb 6p": {"electrons_per_atom": 4.0, "centre_eV": -1.03, "lower_mark_eV": -3.4, "upper_mark_eV": -0.2}, "Ge 4s": {"electrons_per_atom": 1.7, "centre_eV": -7.53, "lower_mark_eV": -8.9, "upper_mark_eV": -3.3}, "Ge 4p": {"electrons_per_atom": 4.0, "centre_eV": -1.27, "lower_mark_eV": -3.7, "upper_mark_eV": -0.3}}, "shares_within_0.3_eV_of_the_valence_band_top_percent": {"Pb 6p": 49, "Ge 4p": 29, "Zn 3d": 1, "the rest": 22}, "shares_within_0.3_eV_of_the_conduction_band_bottom_percent": {"Ge 4p": 14, "Pb 6p": 2, "Ge 4s": 1, "Pb 6s": 1, "the rest": 81}, "shares_of_the_highest_filled_state_percent": {"Pb 6p": 50, "Ge 4p": 31, "Zn 3d": 1, "the rest": 18}, "shares_of_the_lowest_empty_state_percent": {"Ge 4p": 13, "Ge 4s": 6, "Pb 6s": 5, "Zn 3d": 1, "the rest": 75}}, "ground_state": {"method": "r²SCAN", "program": "our DFT code", "energy_above_hull_meV_per_atom": 0, "magnetic_order": "none"}, "notes_on_the_results": {"notes": ["The highest energy at which Cs 5p holds most of the states is −9.91 eV, and the next band begins 0.90 eV above that.", "The rest of the states lies in shells that aren't named, such as most elements' outer s, or in no orbital, as between the atoms. At the conduction-band bottom it is so large that the named shells are a poor description. Most metals' empty p shells aren't projected on, so their neighbours' counts and shares take in part of that weight.", "The remaining notes are on the crystal's structure and ground state.", "Spin–orbit coupling narrows the gap in r²SCAN little, if at all. In our tests on such compounds of Pb, Bi or Po, that gap was typically 20 to 30% narrower than HSE06's, which may itself be too wide."]}, "run_times": {"this_property": ["Our DFT code, r²SCAN single point with density of states (8 atoms, 5×5×5 k-mesh, 648-point k-mesh for the density of states): 64 s on 16 vCPUs (Intel Xeon)."]}}